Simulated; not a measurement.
{"formula": "SrZn2Al4", "space_group": "Cmmm", "property": "relaxed structure and formation energy", "method": {"name": "r²SCAN", "program": "dft", "known_error": "On alloys and other crystals with few anions or none in our tests, it missed measured formation enthalpies by 0.05 eV per atom and volumes by 1.5% on average. Its competing phases and elements may have used any of our builds. Put on one zero, their energies agreed within 0.13 meV per atom in nine of ten, but about one magnetic run in fifty ended in another state."}, "notes": ["A learned potential took the relaxation's first steps, and DFT finished it. No distortion of lower symmetry was looked for, except any that an order of spins or orbitals brings, so the crystal may be unstable against one.", "The hull is built from a list of measured and predicted phases of these elements, in the same method. Most of those were relaxed by a learned potential and then loosely by DFT, which in a few left the potential's cell as it was.", "The states at the Fermi level are averaged over about 0.1 eV.", "A label such as Al1 counts that element's sites, in the structure's order.", "The formation energy is relative to fcc Sr (ferromagnetic in r²SCAN, unlike the real metal; the moments lower that metal by about 8 meV per Sr atom), hcp Zn and fcc Al.", "Our list of phases has no other structure of this formula, so none was compared."], "structure": {"cell": {"a": 4.142, "b": 15.192, "c": 4.263}, "sites": [["Sr", "2a", 0, 0, 0], ["Zn", "4j", 0, 0.4155, 0.5], ["Al", "4i", 0, 0.312, 0], ["Al", "4j", 0, 0.187, 0.5]], "relaxed_in": "r²SCAN", "before_relaxation": {"source": "a calculated one from the Alexandria database", "space_group": "Cmmm", "cell": {"a": 4.254, "b": 15.328, "c": 4.249}, "sites": [["Sr", "2a", 0, 0, 0], ["Zn", "4j", 0, 0.4151, 0.5], ["Al", "4i", 0, 0.3095, 0], ["Al", "4j", 0, 0.1885, 0.5]]}}, "values": {"formation_energy_eV_per_atom": -0.2, "energy_above_hull_meV_per_atom": 43, "cohesive_energy_eV_per_atom": 2.93, "band_gap_eV": 0.0, "states_at_fermi_level_per_eV_per_atom": 0.29, "unenhanced_sommerfeld_coefficient_mJ_per_K2_per_mol_of_atoms": 0.69, "density_g_per_cm3": 4.04, "volume_Å3_per_atom": 19.16, "magnetic_order": "none", "dimensions_of_bonding": 3, "is_polar": false, "nearest_neighbours_Å": {"Zn–Zn": 2.57, "Zn–Al": 2.59, "Sr–Zn": 3.24}, "neighbours": {"Sr": "8 Zn at 3.24 Å and 8 Al (4 at 3.53 and 4 at 3.55 Å)", "Zn": "1 Zn at 2.57 Å, 4 Al (2 at 2.59 and 2 at 2.65 Å) and 4 Sr at 3.24 Å", "Al1": "2 Zn at 2.65 Å, 8 Al (2 at 2.80, 2 at 2.86 and 4 at 2.97 Å) and 2 Sr at 3.53 Å [distorted cuboctahedron]", "Al2": "2 Zn at 2.59 Å, 8 Al (2 at 2.82, 2 at 2.86 and 4 at 2.97 Å) and 2 Sr at 3.55 Å [1 more Zn at 3.47 Å]"}, "lowest_mixture_of_other_formulas": [{"formula": "SrZnAl3", "space_group": "I4mm", "share_of_atoms": 0.653, "formation_energy_eV_per_atom": -0.316, "structure_is_by_analogy": true}, {"formula": "Al", "share_of_atoms": 0.179}, {"formula": "Sr4Zn51", "space_group": "R-3", "share_of_atoms": 0.167, "formation_energy_eV_per_atom": -0.219, "structure_is_from": "the Materials Project"}], "energy_above_that_mixture_meV_per_atom": 43}, "notes_on_the_results": {"notes": ["The relaxed crystal is itself among the listed phases, one from Alexandria.", "No moments survive from a start with parallel spins."]}, "run_times": {"relaxation_and_ground_state": ["The learned potential PET-MAD, first guess at the structure, which DFT may not use (7 atoms): 12 s on 4 vCPUs (Intel Xeon).", "r²SCAN single point, 4 runs (7 atoms): from 7 s (64 k-points, spin-polarised) to 12 s (280 k-points, spin-polarised, light settings) on 4 vCPUs (AMD EPYC), summing to 37 s.", "r²SCAN relaxation, 2 runs (7 atoms): 9 s (280 k-points, 7 steps) and 13 s (672 k-points, 8 steps) on 16 vCPUs (AMD EPYC).", "r²SCAN single point with band energies (7 atoms, 336 k-points, bands at 302 k-points): 7 s on 16 vCPUs (AMD EPYC).", "Together these used 11 vCPU-minutes."]}}